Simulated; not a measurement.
{"formula": "C12H4N2S2", "space_group": "P-1", "property": "spin–orbit splittings at the band edges", "method": {"name": "r²SCAN with spin–orbit coupling", "program": "dft", "known_error": "In our tests on 11 semiconductors with no atom heavier than tellurium, r²SCAN's split-off energies were typically 5% under the measured ones (in Carrier and Wei, arXiv:cond-mat/0403409), while its gaps are usually too narrow, and its spin splittings have had only one test against measurement (Sakano et al., arXiv:1205.3005)."}, "notes": ["The bands, and so the gap, were made self-consistent with spin–orbit coupling, with no atom moved.", "The crystal has an inversion, which with time reversal keeps every level twofold, so no band's spins are split.", "Coordinates of k are in the reciprocal axes of the conventional cell."], "caution": "The crystal's structure or ground state is in some doubt; see the notes after the results.", "structure": {"cell": {"a": 3.757, "b": 7.729, "c": 16.859, "alpha": 98.76, "beta": 94.82, "gamma": 95.57}, "sites": [["C", "2i", 0.0171, 0.3092, 0.1457], ["C", "2i", 0.044, 0.6246, 0.7741], ["C", "2i", 0.0743, 0.2772, 0.2855], ["C", "2i", 0.1878, 0.4687, 0.7544], ["C", "2i", 0.2029, 0.4167, 0.5932], ["C", "2i", 0.2419, 0.384, 0.6736], ["C", "2i", 0.2886, 0.2773, 0.5404], ["C", "2i", 0.2982, 0.3515, 0.8096], ["C", "2i", 0.3261, 0.3449, 0.8933], ["C", "2i", 0.3623, 0.2204, 0.6798], ["C", "2i", 0.4001, 0.2013, 0.7639], ["C", "2i", 0.4497, 0.1914, 0.9092], ["H", "2i", 0.1197, 0.5357, 0.5746], ["H", "2i", 0.2585, 0.4451, 0.9399], ["H", "2i", 0.285, 0.2619, 0.4755], ["H", "2i", 0.4995, 0.1502, 0.9671], ["N", "2i", 0.0758, 0.2539, 0.0809], ["N", "2i", 0.1806, 0.1968, 0.3333], ["S", "2i", 0.4156, 0.1079, 0.5884], ["S", "2i", 0.4702, 0.9437, 0.1769]], "relaxed_in": "r²SCAN+rVV10", "starting_structure": "a measured one from the Crystallography Open Database"}, "values": {"r²SCAN_gap_without_the_coupling_eV": 0.46, "r²SCAN_gap_with_the_coupling_eV": 0.46, "valence_top_at": "Γ", "conduction_bottom_at": "zone-boundary point k = (0, 0, 0.5)", "valence_spin_splitting_meV": 0, "valence_spin_splitting_coefficient_α_eV_Å": 0, "conduction_spin_splitting_meV": 0, "conduction_spin_splitting_coefficient_α_eV_Å": 0}, "ground_state": {"method": "r²SCAN+rVV10", "program": "dft", "energy_above_hull_meV_per_atom": 380, "magnetic_order": "none"}, "notes_on_the_results": {"notes": ["Without the coupling, neither edge is a threefold level that lies clear of the other bands, so no split-off energy is given.", "The remaining notes are on the crystal's structure and ground state.", "In r²SCAN+rVV10, a gap as narrow as this crystal's is often half the real one, or less."]}, "run_times": {"this_property": ["r²SCAN single point, 2 runs (40 atoms): 6 s (24 k-points) and 26 s (96 k-points) on 16 vCPUs (AMD EPYC).", "r²SCAN single point with band energies, 2 runs (40 atoms, 48 k-points): 15 s (bands at 22 k-points) and 51 s (bands at 166 k-points) on 16 vCPUs.", "r²SCAN+SOC single point with band energies (40 atoms, 36 k-points, with a search for the band edges over many further k-points): 29 s on 16 vCPUs (Intel Xeon).", "Together these used 34 vCPU-minutes."]}}